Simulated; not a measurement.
{"series": "Loss of nPr from Sc(nPr)Z2 as a radical, in the gas", "what_changes": "the ligand Z, which stays", "about": "These values are gathered from the members' own records, and the series may have further members that aren't given here. A pair of members is compared in the methods that have both. The methods disagree on it if two put it in opposite orders, each by more than any stated margin, and it's otherwise too close to tell if one is within that margin. Signs are counted likewise. A percentage is null where the mean size is within the margin. Agreement between methods doesn't show that they're right.", "quantities": [{"quantity": "the reaction's enthalpy at 298 K, in kJ/mol", "methods_and_checks": ["Single points, in Gaussian bases, on PBE0-D3(BJ) structures, with shared vibrational and spin–orbit terms. CCSD(T) is in a triple-zeta basis, with MP2's correction to quadruple zeta. A member may never have been made. The check that follows covers only the members that are marked as within it. On 30 measured transition metals' bond enthalpies (nearly all to F, Cl or methyl, and none of them to Zr or Hf), ωB97M-V is off by a mean of 18 kJ/mol (4.8%), and passes the marks that were set beforehand."], "members": [{"member": "ScCp2(nPr) (Z = Cp)", "ωB97M-V": 249.6, "PBE0-D3(BJ)": 239.0, "r²SCAN-D4": 238.2, "ωB97M(2)": 264.4, "CCSD(T)": 267.0}, {"member": "Sc(nPr)3 (Z = nPr, propyl)", "ωB97M-V": 291.1, "PBE0-D3(BJ)": 277.9, "r²SCAN-D4": 274.0, "ωB97M(2)": 292.4, "CCSD(T)": 306.8}, {"member": "Sc(nPr)Cl2 (Z = Cl)", "ωB97M-V": 279.0, "PBE0-D3(BJ)": 275.9, "r²SCAN-D4": 270.2, "ωB97M(2)": 287.1, "CCSD(T)": 300.0}], "agreement": {"margin": 4.0, "all methods": {"on_each_member's_sign": {"agree": 3, "disagree": 0}, "on_each_pair's_order": {"agree": 2, "disagree": 0, "too_close_to_tell": 1}}, "PBE0-D3(BJ) against ωB97M-V": {"on_each_member's_sign": {"agree": 3, "disagree": 0}, "on_each_pair's_order": {"agree": 2, "disagree": 0, "too_close_to_tell": 1}, "mean_difference": -8.97, "mean_absolute_difference_as_percent_of_the_mean_size": 3.3, "mean_absolute_difference_in_changes_between_members_as_percent_of_their_mean_size": 24.3}, "r²SCAN-D4 against ωB97M-V": {"on_each_member's_sign": {"agree": 3, "disagree": 0}, "on_each_pair's_order": {"agree": 2, "disagree": 0, "too_close_to_tell": 1}, "mean_difference": -12.4, "mean_absolute_difference_as_percent_of_the_mean_size": 4.6, "mean_absolute_difference_in_changes_between_members_as_percent_of_their_mean_size": 20.0}, "ωB97M(2) against ωB97M-V": {"on_each_member's_sign": {"agree": 3, "disagree": 0}, "on_each_pair's_order": {"agree": 3, "disagree": 0}, "mean_difference": 8.07, "mean_absolute_difference_as_percent_of_the_mean_size": 3.0, "mean_absolute_difference_in_changes_between_members_as_percent_of_their_mean_size": 32.5}, "CCSD(T) against ωB97M-V": {"on_each_member's_sign": {"agree": 3, "disagree": 0}, "on_each_pair's_order": {"agree": 3, "disagree": 0}, "mean_difference": 18.0, "mean_absolute_difference_as_percent_of_the_mean_size": 6.6, "mean_absolute_difference_in_changes_between_members_as_percent_of_their_mean_size": 12.8}}}, {"quantity": "the length of the bond that breaks, in Å", "methods_and_checks": ["Relaxed in PBE0-D3(BJ), in the DFT code. On 33 measured gas-phase bond lengths, PBE0-D3(BJ) is off by a mean of 0.009 Å (0.5%), and passes the marks that were set beforehand."], "members": [{"member": "ScCp2(nPr) (Z = Cp)", "PBE0-D3(BJ)": 2.21}, {"member": "Sc(nPr)3 (Z = nPr, propyl)", "PBE0-D3(BJ)": 2.189}, {"member": "Sc(nPr)Cl2 (Z = Cl)", "PBE0-D3(BJ)": 2.124}]}]}